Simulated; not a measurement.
{"formula": "DyCuS2", "space_group": "Pnma", "property": "dielectric response", "method": {"name": "r²SCAN perturbation theory, at 0 K", "program": "our DFT code", "known_error": "In our tests against measurements, in r²SCAN, electronic permittivities over 5, in transition metals' compounds, were typically 16% too high (12 crystals), and static ones under 20 in those compounds were 13% off (10, mostly measured at room temperature), but no tested crystal had 4f in the core without being an oxide."}, "notes": ["Our six compounds of Cu had electronic permittivities 15 to 38% too high.", "The indices and the reflectance, at normal incidence, hold well below the gap and above the vibrations, and the polarisability is by Clausius and Mossotti's relation. A single permittivity is a mean over directions, and the single index and the reflectance follow from the mean electronic permittivity. The principal indices are listed lowest first, and the birefringence is their spread.", "Tensors have x along a and y in the plane of a and b, and a Born tensor is that of the atom at its site's listed position, with a row for each direction of the field. An element's sites are numbered in the structure's order.", "The listed frequencies are harmonic, at Γ and transverse, with each degenerate set given once. Stability away from Γ wasn't calculated.", "The remaining notes are on the crystal's structure and ground state.", "Dy is calculated as trivalent, with its 4f electrons held in the core, so their moment and levels are left out. Its PAW file is pslibrary's, regenerated with an added f projector that was set by agreement with VASP.", "r²SCAN puts Cu's and Ag's filled d levels too high, so such a compound's gap is typically 0.6 to 1.1 eV too narrow, and can close."], "structure": {"cell": {"a": 13.418, "b": 3.94, "c": 6.237}, "sites": [["Dy", "4c", 0.1341, 0.25, 0.0013], ["Cu", "4c", 0.4567, 0.25, 0.1241], ["S", "4c", 0.2973, 0.25, 0.2564], ["S", "4c", 0.4608, 0.25, 0.7466]], "relaxed_in": "r²SCAN", "starting_structure": "a calculated one from the Materials Project"}, "values": {"static_permittivity": 14.8, "electronic_permittivity": 7.21, "ionic_permittivity": 7.55, "refractive_index": 2.69, "principal_refractive_indices": [2.565, 2.741, 2.746], "birefringence": 0.18, "reflectance_below_the_gap": 0.209, "electronic_polarisability_Å3_per_formula_unit": 13.3, "static_permittivity_tensor": [[14.2, 0, 0], [0, 16.5, 0], [0, 0, 13.6]], "electronic_permittivity_tensor": [[6.58, 0, 0], [0, 7.54, 0], [0, 0, 7.51]], "born_charges_e": [{"site": "Dy", "mean": 4.19, "tensor": [[4.11, 0, 0.26], [0, 4.47, 0], [0.39, 0, 4.0]]}, {"site": "Cu", "mean": 0.62, "tensor": [[0.54, 0, -0.05], [0, 0.76, 0], [-0.03, 0, 0.56]]}, {"site": "S1", "mean": -2.47, "tensor": [[-2.61, 0, -1.09], [0, -2.51, 0], [-1.0, 0, -2.29]]}, {"site": "S2", "mean": -2.34, "tensor": [[-2.03, 0, -0.25], [0, -2.73, 0], [-0.08, 0, -2.27]]}], "infrared_active_frequencies_cm-1": [62, 70, 77, 92, 100, 124, 146, 194, 205, 214, 239, 240, 241, 251, 270, 326, 346], "permittivity_that_each_adds": [0.06, 0.06, 0.19, 0.7, 0.16, 0.07, 0.12, 2.85, 1.25, 1.21, 0.1, 0.15, 0.07, 0.07, 0.17, 0.14, 0.19], "other_optical_frequencies_cm-1": [34, 53, 63, 67, 70, 76, 78, 81, 82, 86, 92, 105, 129, 140, 200, 213, 228, 229, 233, 237, 240, 241, 241, 245, 315, 316, 323, 368], "highest_polar_longitudinal_frequency_cm-1": 369}, "ground_state": {"method": "r²SCAN", "program": "our DFT code", "energy_above_hull_meV_per_atom": 0, "magnetic_order_without_4f_moments": "none"}, "notes_on_the_results": {"notes": ["Of the 7.55 that the ions add to the mean permittivity, 2.85 comes from the vibration at 194 cm⁻¹ (kinetic energy 79% S and 18% Dy), 1.25 from that at 205 cm⁻¹ (77% S and 16% Cu) and 1.21 from that at 214 cm⁻¹ (72% S, 17% Cu and 11% Dy). The lowest vibration that adds 0.1 or more is at 77 cm⁻¹ (80% Cu and 17% S), and adds 0.19. The polar vibrations' mean frequency, weighted by what each adds and taken over inverse squares, is 159 cm⁻¹. That leaves out those under 70 cm⁻¹, which together add only 0.06.", "The lowest optical vibration's kinetic energy is 54% Dy, 29% Cu and 18% S, and the highest one's 92% S.", "The structure's symmetry forbids piezoelectricity.", "The remaining notes are on the crystal's structure and ground state.", "The crystal's relaxation began in space group P2_12_12_1 with 16 atoms in the primitive cell, and ended within 0.03 Å of the higher symmetry of space group Pnma."]}, "run_times": {"this_property": ["Our DFT code, r²SCAN DFPT Γ-point phonons, permittivity and Born charges with their ground state (16 atoms, 48 k-points, 384-point k-mesh for the field's response in a reduced basis): 9.9 min on 16 vCPUs (Intel Xeon)."]}}